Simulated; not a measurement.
{"series": "Guests put into the same voids of amorphous Ta₅₀N₃₂O₁₈, in which only the guest changes", "guest": "Ga", "host": "amorphous Ta₅₀N₃₂O₁₈", "what": "One extra Ga atom, put in turn into each cell's roomiest void and the roomiest that lies 4.5 Å or more from that, and the lowest way that was found out of the place in which it comes to rest. That can be the site of a host atom, which it has pushed away. These are single hops, often uphill or with neighbours moving too, and not a path across the film.", "method": "Plane-wave PAW DFT in our DFT code, in neutral cells at the host's own lattice, with a Gaussian smearing of 0.1 eV and no vibrational terms. r²SCAN relaxed the atoms to about 0.025 eV/Å, and ran climbing-image elastic bands to 0.06, at the one k-point (¼, ¼, ¼) and without the program's default test that a top has only one unstable direction. Its energies are single points with a search for lower electronic states, on a shifted 2×2×2 mesh, with a smooth cutoff centred on 540 eV, and are extrapolated to no smearing. PBEsol and RPBE have the same structures, scaled to the host's volume in that functional, with no relaxation or search of their own, so a very low barrier can come out negative. They start from r²SCAN's state, or for a foreign guest from V to Ni afresh, with a moment on it.", "search": "The learned potential PET-MAD-S 1.6 let the guest fall, up to six times, to any lower state that it found within 2 Å or behind a barrier under 0.3 eV. It then pulled it in up to 16 directions until it rested in a well 2 Å or more away, and relaxed up to six of those paths. r²SCAN ran up to four of the lowest. From r²SCAN's start, another learned potential then made bands to up to 32 points around the guest, and r²SCAN ran up to three of the lowest. Where r²SCAN met a lower start, both searches proposed again from there, for up to six rounds in all. r²SCAN's lowest band from the last start that moves the guest 1.8 Å or more is given, with any that ends in a well preferred. In 2 of the voids a like guest's result pointed to a much lower path or site, so its path, or its whole structure with this guest in its place, was tried too, with more rounds from any lower start. ", "definitions": "The solution energy is the cell's with the guest, less the host's and that of an atom of the guest's element. Where the host relaxed to a lower state once the guest was taken out, that state is the reference (host_settled_by_eV). The barrier is the path's top over its start, and the top over the element is the sum of those two. Any settling of the glass along the path counts in its top and end. An element's reference is its crystal, relaxed in each functional: orthorhombic (α) Ga. A rate is (kT/h) exp(−barrier/kT), with that prefactor assumed, for a guest that is already at the start. It ignores the hop back, and so is no rate of diffusion. Neighbours lie within 0.45 Å of the sum of the two covalent radii. Charges and volumes are Bader's, and are null where the program warned of unstable basins at or beside the guest, and for Be, whose charges proved erratic. Moments are Hirshfeld's, and in a host that is otherwise no magnet a small one on the cell alone may be an artefact. atoms_near lists those within 3.6 Å of the guest, by their x, y and z from it in Å. band is at the one k-point, and gives each image's distance of the guest from its start in Å, and its energy in eV. Of the other bands, an unfinished one was usually stopped as too high, so its top is no saddle, and one to no well ends under 0.05 eV below its top. band's_warnings are the program's own codes. estimated_change_at_a_relaxed_volume_eV comes from the pressures and the bulk modulus, and isn't included in any value.", "lab_check": "This missed its check. It rests on three loose measurements of Cu's activation energy, with a mark of 25% on average. The last probably includes the energy of solution, and our mean top over the element is 58% under it. We found no value that we could use for amorphous Ta–N, Ta–Si–N, Ti–Si–N, W–N or a carbide. In 32 scored cases in metallic glasses the same barrier was on average 53% off, and too low in all. So these single hops' barriers and rates shouldn't be taken for those of long-range diffusion. No solution energy was checked.", "known_errors": "Sites differ, so in nitrides and carbides a case's mean solution energy has a standard error of about 0.24 eV (34% of its typical size), and its mean barrier one of 0.23 eV (18%). In other hosts those are 0.16 eV (26%) and 0.18 eV (16%). A missed path leaves a barrier too high, and a missed site leaves a solution energy too high and usually its barrier too low. A settling of the glass that no run exposed counts as binding, and leaves a solution energy too low. The later rounds of the search lowered the first round's top by over 0.1 eV in 161 of 791 voids. In 5% of hops the motion across the top is chiefly the host's, so the barrier of the guest's own step may differ. In 15 cases, a search twice as hard from another seed moved 90 solution energies by a mean of 0.24 eV (31% of their mean size): 22 down and 14 up by over 0.1 eV, and at worst by 2.0. It moved 88 barriers by a mean of 0.29 eV (22% of their mean size): 22 down and 24 up by over 0.1 eV, and at worst by 2.5. It moved those 15 cases' mean barriers by a mean of 0.16 eV (12% of their mean size). Going from the one k-point to the mesh moved 1309 barriers of voids and vacancies by a mean of 0.05 eV (5% of their mean size), and a 3×3×3 mesh then moved 16 voids' barriers by a mean of 0.02 eV (1% of their mean size). VASP's r²SCAN, on the same structures, differed from 23 barriers by a mean of 0.005 eV (0.5% of their mean size). The test of a top's order left 13 voids' barriers unchanged, 12 of them in metallic glasses. Three more, in trial cells of nitrides, gave no comparison, as the repeat found a lower start. No larger cell was tried.", "the_host": {"cells": "3 periodic cells with no surface, chosen from four or five for a low energy and no strong Bragg peak, though so small a cell can be partly ordered or demixed. Learned potentials quenched them from the melt (NEP89, under 1 GPa, at about 100 and 600 K/ps; PET-MAD-S 1.6 at about 300 K/ps), with springs to keep hot anions from pairing. The learned PET-MAD-S 1.6 annealed each briefly and kept whichever of 410 or more local disturbances, swaps of unlike atoms among them, lowered it, and r²SCAN relaxed it to about zero stress. Such a glass can still settle further, and a deposited film can be more porous, less pure or crystalline.", "atoms_in_a_cell": {"N": 36, "O": 20, "Ta": 56}, "in_r²SCAN_without_spin": {"density_g_cm3": 13.16, "one_cell's_rough_bulk_modulus_GPa": 230, "states_at_the_Fermi_level_per_eV_and_atom": 0.28, "mean_Bader_charges_e": {"N": -1.71, "O": -1.29, "Ta": 1.56}}}, "over_the_voids": {"solution_energy_eV": {"count": 6, "mean": {"r²SCAN": 0.66, "PBEsol": 0.55, "RPBE": 1.08}, "r²SCAN's_range": [-0.6, 1.58], "r²SCAN's_standard_error": 0.29, "methods'_agreement_beyond_0.05_eV": {"on_each_member's_sign": {"agree": 6, "disagree": 0}, "on_each_pair's_order": {"agree": 14, "disagree": 1}}}, "barrier_eV": {"count": 6, "mean": {"PBEsol": 1.59, "RPBE": 1.53}, "r²SCAN's_range": [0.53], "r²SCAN's_standard_error": 0.65, "methods'_agreement_beyond_0.05_eV": {"on_each_member's_sign": {"agree": 6, "disagree": 0}, "on_each_pair's_order": {"agree": 13, "disagree": 1, "too_close_to_tell": 1}}}, "top_over_the_element_eV": {"count": 6, "mean": {"PBEsol": 2.14, "RPBE": 2.61}, "r²SCAN's_range": [1.67], "r²SCAN's_standard_error": 0.39, "methods'_agreement_beyond_0.05_eV": {"on_each_member's_sign": {"agree": 6, "disagree": 0}, "on_each_pair's_order": {"agree": 12, "disagree": 0, "too_close_to_tell": 3}}}}, "voids": [{"cell": 1, "solution_energy_eV": {"r²SCAN": 1.58, "PBEsol": 1.39, "RPBE": 1.78}, "barrier_eV": {"r²SCAN": 0.53, "PBEsol": 0.37, "RPBE": 0.37}, "top_over_the_element_eV": {"r²SCAN": 2.11, "RPBE": 2.15}, "end_over_start_eV": {"r²SCAN": -1.27, "PBEsol": -1.41, "RPBE": -1.27}, "log10_of_the_hop's_rate_per_s": {"100 °C": {"r²SCAN": 5.8, "PBEsol": 7.9, "RPBE": 7.9, "spread": 2.1}, "400 °C": {"r²SCAN": 9.2, "PBEsol": 10.4, "RPBE": 10.4, "spread": 1.2}}, "in_r²SCAN": {"start's_distance_from_the_void_Å": 0.1, "at_the_start": {"neighbours": {"N": {"count": 1, "shortest_Å": 2.21, "mean_Å": 2.21}, "O": {"count": 2, "shortest_Å": 1.98, "mean_Å": 2.12}, "Ta": {"count": 8, "shortest_Å": 2.63, "mean_Å": 2.96}}, "charge_e": 0.53, "volume_Å³": 12.3, "moment_μB": 0.0}, "host_atoms_displaced_over_1_Å_at_the_start": {}, "rise_in_the_cell's_pressure_on_insertion_GPa": 1.05, "estimated_change_at_a_relaxed_volume_eV": {"solution_energy": -0.02, "barrier": -0.02}, "at_the_top": {"neighbours": {"N": {"count": 1, "shortest_Å": 2.32, "mean_Å": 2.32}, "O": {"count": 2, "shortest_Å": 1.98, "mean_Å": 2.15}, "Ta": {"count": 9, "shortest_Å": 2.65, "mean_Å": 3.0}}, "charge_e": 0.32, "volume_Å³": 14.2, "moment_μB": 0.0}, "moving_most_across_the_top": "N, 2.5 Å from the guest", "at_the_end": {"neighbours": {"N": {"count": 1, "shortest_Å": 2.22, "mean_Å": 2.22}, "Ta": {"count": 8, "shortest_Å": 2.64, "mean_Å": 2.88}}, "charge_e": -0.37, "volume_Å³": 18.2, "moment_μB": 0.0}, "jump_Å": 2.19, "neighbours_left_behind": 6, "other_atoms_that_moved_over_1_Å": ["N 1.7", "N 1.5", "Ta 1.2"], "band": [[0.0, 0.0], [0.2, 0.26], [0.7, 0.57], [0.8, 0.41], [1.0, 0.27], [1.0, 0.21], [1.4, 0.21], [1.7, -0.02], [1.9, 0.11], [2.0, -1.21], [2.2, -1.28]], "other_bands'_tops_eV": ["1.06 (unfinished)", "1.49 (unfinished)", "2.33 (unfinished)", "2.77 (unfinished)"], "moved_with_spin": false, "rise_in_the_cell's_pressure_from_start_to_top_GPa": 0.43}}, {"cell": 1, "solution_energy_eV": {"r²SCAN": 0.85, "PBEsol": 0.42, "RPBE": 1.33}, "barrier_eV": {"PBEsol": 1.69, "RPBE": 1.41}, "top_over_the_element_eV": {"PBEsol": 2.11, "RPBE": 2.73}, "end_over_start_eV": {"PBEsol": 1.07, "RPBE": 0.57}, "log10_of_the_hop's_rate_per_s": {"100 °C": {"r²SCAN": -7.5, "PBEsol": -9.9, "RPBE": -6.1, "spread": 3.8}, "400 °C": {"r²SCAN": 1.9, "PBEsol": 0.5, "RPBE": 2.6, "spread": 2.1}}, "in_r²SCAN": {"start's_distance_from_the_void_Å": 1.1, "at_the_start": {"neighbours": {"O": {"count": 2, "shortest_Å": 1.93, "mean_Å": 2.0}, "Ta": {"count": 4, "shortest_Å": 2.8, "mean_Å": 3.03}}, "charge_e": 0.62, "volume_Å³": 16.2, "moment_μB": 0.0, "atoms_near": "O -0.80 1.21 -1.27; O -0.22 -2.04 -0.31; Ta 1.17 -1.04 2.32; N -0.83 -1.05 2.54; O -0.07 2.66 1.21; Ta -2.47 -0.17 1.63; Ta 2.94 -0.55 -0.13; O -2.18 -1.12 -1.74; O 2.58 0.28 1.64; O -0.01 -0.96 -3.06; O 1.22 1.09 -2.81; N 2.18 -1.99 -1.38; Ta -1.44 -2.72 1.33; Ta -0.45 3.29 -0.68; Ta -2.96 1.04 -1.31; Ta 1.43 -3.15 0.34; Ta -0.74 -2.60 -2.18; O 1.71 2.97 -0.67; O -1.80 1.47 2.71"}, "host_atoms_displaced_over_1_Å_at_the_start": {"O": 1}, "rise_in_the_cell's_pressure_on_insertion_GPa": -0.01, "estimated_change_at_a_relaxed_volume_eV": {"solution_energy": 0.0, "barrier": -0.03}, "at_the_top": {"neighbours": {"O": {"count": 4, "shortest_Å": 1.86, "mean_Å": 1.89}, "Ta": {"count": 5, "shortest_Å": 2.85, "mean_Å": 3.09}}, "charge_e": 1.64, "volume_Å³": 10.8, "moment_μB": 0.0}, "moving_most_across_the_top": "O, 1.9 Å from the guest", "at_the_end": {"neighbours": {"N": {"count": 1, "shortest_Å": 2.14, "mean_Å": 2.14}, "O": {"count": 4, "shortest_Å": 1.77, "mean_Å": 1.9}, "Ta": {"count": 5, "shortest_Å": 2.96, "mean_Å": 3.09}}, "charge_e": 1.93, "volume_Å³": 7.6, "moment_μB": 0.0}, "jump_Å": 2.55, "neighbours_left_behind": 5, "other_atoms_that_moved_over_1_Å": ["O 1.6", "Ta 1.1"], "band": [[0.0, 0.0], [0.2, 0.24], [0.2, 0.1], [0.7, 0.26], [1.5, 0.53], [1.8, 0.63], [2.1, 1.49], [2.2, 1.0], [2.2, 0.8], [2.3, 0.76], [2.5, 0.73]], "other_bands'_tops_eV": ["0.63 (to no well)", "0.63 (to no well)", "1.45 (unfinished)", "2.67 (unfinished)"], "moved_with_spin": false, "rise_in_the_cell's_pressure_from_start_to_top_GPa": 1.33}}, {"cell": 2, "doubts": ["Some of these results are doubtful; see the notes after them."], "solution_energy_eV": {"r²SCAN": 0.98, "PBEsol": 0.89, "RPBE": 1.59}, "barrier_eV": {"r²SCAN": 1.06, "PBEsol": 0.85, "RPBE": 0.55}, "top_over_the_element_eV": {"r²SCAN": 2.04, "PBEsol": 1.74, "RPBE": 2.14}, "end_over_start_eV": {"r²SCAN": 0.85, "PBEsol": 0.85, "RPBE": 0.38}, "log10_of_the_hop's_rate_per_s": {"100 °C": {"r²SCAN": -1.4, "PBEsol": 1.4, "RPBE": 5.4, "spread": 6.8}, "400 °C": {"r²SCAN": 5.2, "PBEsol": 6.8, "RPBE": 9.0, "spread": 3.8}}, "host_settled_by_eV": {"r²SCAN": 1.96}, "in_r²SCAN": {"start's_distance_from_the_void_Å": 0.9, "at_the_start": {"neighbours": {"O": {"count": 4, "shortest_Å": 1.84, "mean_Å": 1.87}, "Ta": {"count": 3, "shortest_Å": 3.07, "mean_Å": 3.21}}, "charge_e": 1.95, "volume_Å³": 8.0, "moment_μB": 0.0, "atoms_near": "O 1.49 0.09 1.09; O -1.22 0.84 1.16; O -0.47 0.15 -1.82; O -0.38 -1.84 0.27; O 1.50 1.90 -0.70; N 2.22 -0.54 -1.66; Ta 2.99 0.60 -0.34; Ta 0.43 2.08 -2.48; O 0.15 -1.28 3.00; Ta -2.23 -2.35 0.62; N -0.90 3.14 -0.66; N -3.02 1.08 -1.00; Ta -2.51 -0.46 -2.22; O -2.02 -2.28 -1.54; Ta 2.13 -1.27 2.35; O -2.56 -1.01 2.16; Ta -1.34 2.88 1.57; Ta -1.07 0.39 3.38"}, "host_atoms_displaced_over_1_Å_at_the_start": {"N": 4, "O": 5}, "rise_in_the_cell's_pressure_on_insertion_GPa": 0.23, "estimated_change_at_a_relaxed_volume_eV": {"solution_energy": 0.01, "barrier": 0.04}, "at_the_top": {"neighbours": {"O": {"count": 2, "shortest_Å": 1.92, "mean_Å": 2.0}, "Ta": {"count": 4, "shortest_Å": 2.56, "mean_Å": 2.88}}, "charge_e": 0.89, "volume_Å³": 13.2, "moment_μB": 0.0, "atoms_near": "O -1.84 -0.40 -0.38; O -0.54 1.89 -0.68; O -0.69 -0.46 2.19; Ta 0.62 -2.05 1.40; Ta 1.21 1.04 -2.06; N 2.35 1.27 -0.47; N -0.16 -2.48 -1.11; O -0.41 -0.09 -2.80; Ta -2.51 1.40 -0.91; N 2.35 -1.88 0.35; Ta -2.15 -2.51 -0.50; O 1.46 1.97 2.34; Ta 1.82 -2.45 -1.72; N 1.64 -1.06 2.95"}, "moving_most_across_the_top": "the guest", "at_the_end": {"neighbours": {"N": {"count": 1, "shortest_Å": 2.08, "mean_Å": 2.08}, "O": {"count": 1, "shortest_Å": 1.9, "mean_Å": 1.9}, "Ta": {"count": 5, "shortest_Å": 2.53, "mean_Å": 2.83}}, "charge_e": 0.72, "volume_Å³": 13.1, "moment_μB": 0.0}, "jump_Å": 3.04, "neighbours_left_behind": 7, "other_atoms_that_moved_over_1_Å": [], "band": [[0.0, 0.0], [0.4, 0.26], [0.8, 0.55], [1.2, 0.77], [1.4, 0.69], [1.4, 0.73], [1.6, 1.01], [2.2, 1.04], [2.9, 0.85], [3.0, 0.84]], "other_bands'_tops_eV": ["1.12", "1.48", "1.10 (to no well)", "1.94 (unfinished)", "2.04 (unfinished)"], "moved_with_spin": false, "rise_in_the_cell's_pressure_from_start_to_top_GPa": 1.27}, "notes_on_the_results": {"doubts": ["The host settled by 2.0 eV around this guest, so its cell is no longer quite the one that other guests met."]}}, {"cell": 2, "solution_energy_eV": {"r²SCAN": 0.6, "PBEsol": 0.55, "RPBE": 1.04}, "barrier_eV": {"r²SCAN": 1.07, "PBEsol": 0.57, "RPBE": 0.92}, "top_over_the_element_eV": {"r²SCAN": 1.67, "PBEsol": 1.12, "RPBE": 1.96}, "end_over_start_eV": {"r²SCAN": 0.86, "PBEsol": 0.59, "RPBE": 0.69}, "log10_of_the_hop's_rate_per_s": {"100 °C": {"r²SCAN": -1.6, "PBEsol": 5.2, "RPBE": 0.5, "spread": 6.8}, "400 °C": {"r²SCAN": 5.1, "PBEsol": 8.9, "RPBE": 6.3, "spread": 3.8}}, "host_settled_by_eV": {"r²SCAN": 0.24}, "in_r²SCAN": {"start's_distance_from_the_void_Å": 5.4, "at_the_start": {"neighbours": {"O": {"count": 3, "shortest_Å": 1.96, "mean_Å": 2.01}, "Ta": {"count": 4, "shortest_Å": 2.78, "mean_Å": 3.11}}, "charge_e": 1.04, "volume_Å³": 13.3, "moment_μB": 0.0, "atoms_near": "O -0.29 0.13 -1.93; O -0.87 1.62 0.78; O -2.02 -0.51 0.03; O 1.57 1.95 -0.87; Ta 2.19 -0.46 1.65; O 2.78 -0.27 -0.20; O -0.87 -2.86 0.57; O 0.46 -0.65 2.95; Ta -0.28 1.26 2.87; N 1.72 1.75 2.06; N 1.58 -2.37 1.48; Ta -2.91 1.34 0.61; Ta -2.30 -0.34 -2.29; N 1.41 -2.37 -1.81; N -2.61 1.52 -1.44; Ta 1.06 -0.91 -3.14; O -1.74 -2.26 -1.98; O -2.30 0.74 2.60; Ta 2.90 0.85 -1.86"}, "host_atoms_displaced_over_1_Å_at_the_start": {"N": 1, "O": 1, "Ta": 1}, "rise_in_the_cell's_pressure_on_insertion_GPa": 0.85, "estimated_change_at_a_relaxed_volume_eV": {"solution_energy": 0.01, "barrier": 0.0}, "at_the_top": {"neighbours": {"N": {"count": 1, "shortest_Å": 2.13, "mean_Å": 2.13}, "O": {"count": 4, "shortest_Å": 1.95, "mean_Å": 2.08}, "Ta": {"count": 4, "shortest_Å": 2.97, "mean_Å": 3.09}}, "charge_e": 1.5, "volume_Å³": 11.4, "moment_μB": 0.1, "cell's_moment_μB": 0.3, "atoms_near": "O -0.88 -1.22 1.24; O -0.11 1.37 -1.46; N 1.54 -0.99 -1.09; O -1.49 -0.76 -1.33; O -1.93 0.99 0.54; N 1.70 -1.01 1.86; Ta 1.35 0.49 -2.60; Ta -2.08 1.24 -1.81; O 2.84 1.19 0.45; Ta 1.85 -2.48 0.48; Ta -2.82 -0.46 1.56; Ta 2.39 0.82 2.26; Ta 0.11 -1.63 3.12; O 0.59 0.65 3.44; O -0.67 3.17 1.50"}, "moving_most_across_the_top": "the guest", "at_the_end": {"neighbours": {"N": {"count": 1, "shortest_Å": 1.94, "mean_Å": 1.94}, "O": {"count": 3, "shortest_Å": 1.86, "mean_Å": 1.88}, "Ta": {"count": 5, "shortest_Å": 2.88, "mean_Å": 3.09}}, "charge_e": 1.8, "volume_Å³": 9.2, "moment_μB": 0.0}, "jump_Å": 2.13, "neighbours_left_behind": 5, "other_atoms_that_moved_over_1_Å": [], "band": [[0.0, 0.0], [0.1, 0.03], [0.0, 0.07], [0.1, 0.23], [0.1, 0.14], [0.5, 0.19], [1.1, 0.47], [1.6, 1.02], [2.1, 0.7], [2.1, 0.83]], "band's_warnings": ["neb_end_point"], "other_bands'_tops_eV": ["1.16 (unfinished)", "1.88 (unfinished)", "2.17 (unfinished)", "2.34 (unfinished)"], "moved_with_spin": false, "rise_in_the_cell's_pressure_from_start_to_top_GPa": -0.28}}, {"cell": 3, "solution_energy_eV": {"r²SCAN": 0.53, "PBEsol": 0.37, "RPBE": 0.83}, "barrier_eV": {"r²SCAN": 1.5, "PBEsol": 1.33, "RPBE": 1.16}, "top_over_the_element_eV": {"r²SCAN": 2.03, "PBEsol": 1.7, "RPBE": 1.98}, "end_over_start_eV": {"r²SCAN": 0.89, "PBEsol": 0.92, "RPBE": 0.57}, "log10_of_the_hop's_rate_per_s": {"100 °C": {"r²SCAN": -7.3, "PBEsol": -5.1, "RPBE": -2.7, "spread": 4.6}, "400 °C": {"r²SCAN": 1.9, "PBEsol": 3.2, "RPBE": 4.5, "spread": 2.6}}, "in_r²SCAN": {"start's_distance_from_the_void_Å": 0.9, "at_the_start": {"neighbours": {"N": {"count": 1, "shortest_Å": 2.11, "mean_Å": 2.11}, "O": {"count": 1, "shortest_Å": 2.2, "mean_Å": 2.2}, "Ta": {"count": 2, "shortest_Å": 3.08, "mean_Å": 3.15}}, "charge_e": 0.81, "volume_Å³": 18.5, "moment_μB": 0.0, "atoms_near": "N -1.16 1.40 1.06; O -0.24 0.61 -2.10; O 1.75 2.09 -0.12; O -1.65 -2.15 -0.38; O -1.46 -1.36 2.28; Ta 1.30 -2.57 -1.08; N 0.59 -2.97 0.82; Ta 0.25 3.03 1.04; O -0.21 -2.02 -2.51; N 2.51 -1.08 -1.92; Ta 1.65 0.36 -3.00; O 2.13 1.50 2.28; Ta -2.45 0.43 2.43; Ta -1.68 -0.71 -3.04"}, "host_atoms_displaced_over_1_Å_at_the_start": {}, "rise_in_the_cell's_pressure_on_insertion_GPa": -0.17, "estimated_change_at_a_relaxed_volume_eV": {"solution_energy": 0.0, "barrier": -0.04}, "at_the_top": {"neighbours": {"N": {"count": 1, "shortest_Å": 2.23, "mean_Å": 2.23}, "Ta": {"count": 6, "shortest_Å": 2.77, "mean_Å": 2.92}}, "charge_e": 0.3, "volume_Å³": 17.2, "moment_μB": 0.0}, "moving_most_across_the_top": "N, 2.5 Å from the guest", "at_the_end": {"neighbours": {"N": {"count": 1, "shortest_Å": 2.38, "mean_Å": 2.38}, "Ta": {"count": 6, "shortest_Å": 2.57, "mean_Å": 2.79}}, "charge_e": -0.07, "volume_Å³": 17.0, "moment_μB": 0.0}, "jump_Å": 2.73, "neighbours_left_behind": 4, "other_atoms_that_moved_over_1_Å": ["N 1.5"], "band": [[0.0, 0.0], [0.3, 0.16], [1.0, 0.59], [1.5, 0.62], [1.8, 0.89], [2.0, 1.46], [2.3, 1.03], [2.7, 0.79]], "other_bands'_tops_eV": ["1.50", "1.80 (unfinished)"], "proposed_paths_that_gave_no_band": 1, "moved_with_spin": false, "rise_in_the_cell's_pressure_from_start_to_top_GPa": 1.68}}, {"cell": 3, "took_the_site_of_a_host_atom": "N", "doubts": ["Some of these results are doubtful; see the notes after them."], "solution_energy_eV": {"r²SCAN": -0.6, "PBEsol": -0.31, "RPBE": -0.1}, "barrier_eV": {"PBEsol": 4.73, "RPBE": 4.78}, "top_over_the_element_eV": {"PBEsol": 4.42, "RPBE": 4.68}, "end_over_start_eV": {"PBEsol": 2.85, "RPBE": 3.08}, "log10_of_the_hop's_rate_per_s": {"100 °C": {"r²SCAN": -53.5, "PBEsol": -51.0, "RPBE": -51.7, "spread": 2.5}, "400 °C": {"r²SCAN": -23.7, "PBEsol": -22.3, "RPBE": -22.7, "spread": 1.4}}, "in_r²SCAN": {"start's_distance_from_the_void_Å": 2.6, "at_the_start": {"neighbours": {"Ta": {"count": 7, "shortest_Å": 2.51, "mean_Å": 2.91}}, "charge_e": -0.43, "volume_Å³": 19.1, "moment_μB": 0.0, "atoms_near": "Ta 0.94 2.23 0.66; Ta -1.19 -0.93 -2.16; N -0.79 -2.20 1.35; O -2.32 0.21 1.50; Ta 1.60 1.28 -1.96; Ta 0.78 -2.85 -0.20; N 2.01 -1.85 1.15; Ta 0.65 -1.39 2.65; Ta -1.85 2.21 1.11; N 0.63 -0.16 -3.05; Ta -3.23 -0.02 -0.43; N -2.58 2.06 -0.79; Ta 3.20 -0.07 1.22; O 3.34 -0.29 -0.89; N -0.66 -2.94 -1.88; Ta -2.04 -2.95 -0.17"}, "host_atoms_displaced_over_1_Å_at_the_start": {"N": 4, "O": 1, "Ta": 3}, "rise_in_the_cell's_pressure_on_insertion_GPa": 2.73, "estimated_change_at_a_relaxed_volume_eV": {"solution_energy": -0.14, "barrier": -0.14}, "at_the_top": {"neighbours": {"N": {"count": 1, "shortest_Å": 1.93, "mean_Å": 1.93}, "O": {"count": 1, "shortest_Å": 1.89, "mean_Å": 1.89}, "Ta": {"count": 5, "shortest_Å": 2.52, "mean_Å": 2.74}}, "charge_e": 0.6, "volume_Å³": 14.4, "moment_μB": 0.0}, "moving_most_across_the_top": "the guest", "at_the_end": {"neighbours": {"O": {"count": 3, "shortest_Å": 1.91, "mean_Å": 1.98}, "Ta": {"count": 5, "shortest_Å": 2.63, "mean_Å": 3.03}}, "charge_e": 1.01, "volume_Å³": 13.9, "moment_μB": 0.0}, "jump_Å": 4.95, "neighbours_left_behind": 7, "other_atoms_that_moved_over_1_Å": [], "band": [[0.0, 0.0], [0.5, 0.19], [1.1, 1.3], [1.6, 2.79], [2.2, 4.41], [2.7, 4.96], [3.3, 4.43], [3.8, 4.14], [4.4, 3.6], [5.0, 3.33], [5.0, 3.24]], "other_bands'_tops_eV": ["4.96", "5.05", "3.70 (to no well)", "4.63 (unfinished)"], "moved_with_spin": false, "rise_in_the_cell's_pressure_from_start_to_top_GPa": 1.14}, "notes_on_the_results": {"doubts": ["Another band, which didn't settle, lay lower."]}}], "run_times": ["a search for paths on the learned potential PET-MAD-S 1.6 (113 atoms): 2,819 s on 16 vCPUs (Intel Xeon).", "r²SCAN relaxations and elastic bands in our DFT code, for a guest in a void, 22 runs (113 atoms): 34 to 118 s each on one H100.", "searches for saddles and their ends with a learned potential, and not DFT, 10 runs (113 atoms): 33 to 136 s each on one shared H100.", "searches for lower electronic states, and single points in r²SCAN, PBEsol and RPBE, in our DFT code, 9 runs (112 to 113 atoms): 48 to 195 s each on one H100.", "a search for paths on the learned potential PET-MAD-S 1.6, 4 runs (113 atoms): 1,489 to 2,287 s each on 4 vCPUs (Intel Xeon).", "r²SCAN relaxation of an element's crystal in our DFT code (4 atoms): 44 s on 8 vCPUs (AMD EPYC 9755).", "PBEsol relaxation of an element's crystal in our DFT code (4 atoms): 45 s on 8 vCPUs (AMD EPYC).", "RPBE relaxation of an element's crystal in our DFT code (4 atoms): 47 s on 8 vCPUs (AMD EPYC).", "searches for lower electronic states, and single points in r²SCAN, PBEsol and RPBE, in our DFT code, 2 runs (112 atoms): 53 to 59 s each on one H200."]}